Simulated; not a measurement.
{"formula": "Fe2Pd6Sb", "space_group": "Fmmm", "property": "Mössbauer parameters", "of": {"nucleus": "121Sb"}, "method": {"name": "r²SCAN", "program": "dft", "known_error": "In our tests its isomer shifts missed 16 measured ones by 0.5 mm/s on average, and its quadrupole couplings missed 83 measured ones of various elements, three of them Sb's, by 10% in the median."}, "notes": ["The parameters are for atoms at rest. Velocities are for the γ ray of 37.13 keV. The coupling is eQVzz, for the ground level's tabulated quadrupole moment Q of −543 mb (Stone, IAEA, INDC(NDS)-0833, 2021).", "The hyperfine field rests on the calculated magnetic order, leaves out its orbital and dipolar parts, and isn't given as a value. At Sb in Pd₂MnSb it was 15% too large (Phys. Rev. C 13, OSTI 7362589).", "The isomer shift is against InSb, from the density at the nucleus by a straight line that is fitted to the measured shifts of 16 sites. In our tests that line put InSb itself at +0.47 mm/s, and not at zero. How well it ranks similar crystals hasn't been tested.", "Spin–orbit coupling is left out, which can move the gradients at and beside Sb. In our tests it moved some heavy elements' by next to nothing, and Bi's in Bi₂Se₃ by over half.", "The gradients are those of the magnetic state, whose order, uneven filling of the orbitals or slight distortion can give a site a gradient or an asymmetry that the structure's symmetry forbids.", "The remaining notes are on the crystal's structure and ground state.", "r²SCAN puts the magnetic metals Cr, Fe and Co too low in energy beside many of their compounds, so one that has been made can seem unstable, most of all where that element is among its competing phases.", "r²SCAN can give a metal moments that are too large, or that the real one lacks, and can choose the wrong order."], "caution": "The crystal's structure or ground state is in some doubt; see the notes after the results.", "values": {"sites": {"Sb": {"isomer_shift_mm_per_s": 2.43, "quadrupole_coupling_mm_per_s": 1.31, "Vzz_1e21_V_per_m2": -2.99, "asymmetry": 0.52, "Vzz_axis": "along a", "contact_hyperfine_field_T": null}}}, "structure": {"cell": {"a": 4.493, "b": 8.994, "c": 13.531}, "sites": [["Fe", "8i", 0, 0, 0.331], ["Pd", "8h", 0, 0.3422, 0], ["Pd", "16m", 0, 0.1554, 0.1717], ["Sb", "4a", 0, 0, 0]], "relaxed_in": "r²SCAN", "starting_structure": "a calculated one from the Alexandria database"}, "ground_state": {"method": "r²SCAN", "program": "dft", "energy_above_hull_meV_per_atom": 47, "magnetic_order": "antiferromagnetic"}, "notes_on_the_results": {"notes": ["At Sb the calculation gives a contact hyperfine field of zero.", "By Löwdin's projections, Sb's valence shell holds 1.52 s and 3.47 p electrons, of which the p orbital along the axis of Vzz holds 1.17 electrons, and the two across it 1.15 each on average. These counts move charge from anions to cations, so they compare only between sites with like neighbours, and to about 0.03 electron. In our tests an imbalance of under 0.2 electron followed the gradient poorly. In a few test crystals an s electron was worth about −19 mm/s of shift, and a p electron +1.", "The remaining notes are on the crystal's structure and ground state.", "The crystal's relaxation moved far from the starting structure."]}, "run_times": {"this_property": ["r²SCAN single point with electric field gradients, 2 runs (18 atoms, spin-polarised): 36 s (324 k-points) and 1.7 min (784 k-points) on 16 vCPUs.", "r²SCAN single point (18 atoms, 324 k-points, spin-polarised): 53 s on 16 vCPUs (AMD EPYC).", "Together these used 51 vCPU-minutes."]}}